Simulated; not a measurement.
{"formula": "Gd3Pd7P4", "space_group": "C2/m", "property": "relaxed structure and formation energy", "method": {"name": "r²SCAN", "program": "dft", "known_error": "On compounds other than oxides and halides in our tests, it missed measured formation enthalpies by 0.06 eV per atom and volumes by 1.6% on average. Its competing phases and elements may have used any of our builds. Put on one zero, their energies agreed within 0.13 meV per atom in nine of ten, but about one magnetic run in fifty ended in another state."}, "notes": ["A learned potential took the relaxation's first steps, and DFT finished it. No distortion of lower symmetry was looked for, except any that an order of spins or orbitals brings, so the crystal may be unstable against one.", "The hull is built from a list of measured and predicted phases of these elements, in the same method. Most of those were relaxed by a learned potential and then loosely by DFT, which in a few left the potential's cell as it was.", "In our tests the cohesive energies of 22 transition metals missed by 0.4 eV per atom on average, and a compound carries its elements' errors in proportion.", "The states at the Fermi level are averaged over about 0.1 eV.", "A label such as Gd1 counts that element's sites, in the structure's order.", "Our list of phases has no other structure of this formula, so none was compared.", "r²SCAN can choose the wrong magnetic order in a metal."], "caution": "Some of these results are doubtful; see the notes after them.", "structure": {"cell": {"a": 15.413, "b": 4.008, "c": 9.419, "beta": 125.78}, "sites": [["Gd", "2a", 0, 0, 0], ["Gd", "4i", 0.3194, 0, 0.3231], ["Pd", "2c", 0, 0, 0.5], ["Pd", "4i", 0.1669, 0, 0.4191], ["Pd", "4i", 0.3046, 0, 0.9704], ["Pd", "4i", 0.4906, 0, 0.7166], ["P", "4i", 0.1055, 0, 0.8191], ["P", "4i", 0.341, 0, 0.7459]], "relaxed_in": "r²SCAN", "before_relaxation": {"source": "a calculated one from the Materials Project", "space_group": "C2/m", "cell": {"a": 15.411, "b": 4.01, "c": 9.423, "beta": 125.76}, "sites": [["Gd", "2a", 0, 0, 0], ["Gd", "4i", 0.3196, 0, 0.3231], ["Pd", "2c", 0, 0, 0.5], ["Pd", "4i", 0.167, 0, 0.4199], ["Pd", "4i", 0.3048, 0, 0.9703], ["Pd", "4i", 0.4903, 0, 0.7167], ["P", "4i", 0.1056, 0, 0.8191], ["P", "4i", 0.3408, 0, 0.7457]]}}, "values": {"formation_energy_eV_per_atom": -1.039, "energy_above_hull_meV_per_atom": 10, "cohesive_energy_eV_per_atom": 4.92, "band_gap_eV": 0.0, "states_at_fermi_level_per_eV_per_atom": 0.55, "unenhanced_sommerfeld_coefficient_mJ_per_K2_per_mol_of_atoms": 1.29, "density_g_per_cm3": 9.43, "volume_Å3_per_atom": 16.86, "magnetic_order": "antiferromagnetic", "kind_of_order_is_decided_in_this_method": false, "net_moment_μB_per_formula_unit": 0.0, "dimensions_of_bonding": 3, "is_polar": false, "nearest_neighbours_Å": {"Pd–P": 2.44, "Gd–P": 2.94}, "neighbours": {"Gd1": "6 P (2 at 2.96 and 4 at 2.98 Å) and 10 Pd (2 at 3.21, 4 at 3.27 and 4 at 3.49 Å) [GdP₆ octahedron, angles 84 to 96°]", "Gd2": "4 P (2 at 2.94 and 2 at 2.99 Å) and 10 Pd at 2.97 to 3.19 Å [2 more P at 3.80 to 3.89 Å]", "Pd1": "2 P at 2.44 Å (180° apart), 6 Pd (4 at 2.92 and 2 at 3.08 Å) and 4 Gd at 3.02 Å", "Pd2": "3 P (2 at 2.49 and 1 at 2.65 Å), 5 Pd (2 at 2.81, 2 at 2.89 and 1 at 3.08 Å) and 4 Gd (1 at 2.97, 2 at 3.06 and 1 at 3.21 Å)", "Pd3": "4 P (1 at 2.49, 1 at 2.52 and 2 at 2.58 Å), 3 Pd (1 at 2.79 and 2 at 2.87 Å) and 5 Gd (2 at 3.02, 1 at 3.19 and 2 at 3.49 Å) [PdP₄ tetrahedron, angles 102 to 112°]", "Pd4": "3 P (2 at 2.47 and 1 at 2.48 Å), 5 Pd (1 at 2.79, 2 at 2.81 and 2 at 2.92 Å) and 4 Gd (1 at 3.04, 1 at 3.16 and 2 at 3.27 Å)", "P1": "6 Pd at 2.44 to 2.58 Å and 3 Gd (1 at 2.96 and 2 at 2.99 Å)", "P2": "5 Pd (1 at 2.48, 3 at 2.49 and 1 at 2.65 Å) and 4 Gd (2 at 2.94 and 2 at 2.98 Å)"}, "shortest_distances_of_other_pairs_Å": {"Gd–Gd": 4.0}, "lowest_mixture_of_other_formulas": [{"formula": "GdPdP", "space_group": "P6_3/mmc", "share_of_atoms": 0.506, "formation_energy_eV_per_atom": -1.354, "structure_is_from": "the Materials Project"}, {"formula": "Gd2Pd21P6", "space_group": "Fm-3m", "share_of_atoms": 0.377, "formation_energy_eV_per_atom": -0.673, "structure_is_by_analogy": true}, {"formula": "GdPd3P2", "space_group": "C2/m", "share_of_atoms": 0.117, "formation_energy_eV_per_atom": -0.945, "structure_is_by_analogy": true}], "energy_above_that_mixture_meV_per_atom": 10}, "measured": ["Measured: volume 16.67 Å³/atom (293 K, diffraction)."], "notes_on_the_results": {"notes": ["Through its 6 P, Gd1 shares edges with 4 Gd and 10 Pd, and corners with 8 Gd (Gd–P–Gd 138 to 146°) and 12 Pd. Through its 4 P, Gd2 shares edges with 3 Gd and 5 Pd, and corners with 4 Gd (Gd–P–Gd 138 to 146°) and 12 Pd. Through its 2 to 4 P, each Pd shares edges with 0 to 5 Gd and 0 to 3 Pd, and corners with 3 to 8 Gd and 8 to 13 Pd (Pd–P–Pd 69 to 151°).", "The formation energy is relative to ferromagnetic hcp Gd, fcc Pd (ferromagnetic in r²SCAN, unlike the real metal; the moments lower that metal by about 10 meV per Pd atom) and black P (measured enthalpies usually start from red P or else from white P, which lies higher).", "The relaxed crystal is itself among the listed phases, one from the Materials Project, and the Materials Project or the COD lists a sample in its space group.", "The magnetic order is undecided, since the lowest states are too close to rank with confidence."]}, "run_times": {"relaxation_and_ground_state": ["The learned potential PET-OMat, first guess at the structure, which DFT may not use (14 atoms): 10 s on 4 vCPUs (AMD EPYC).", "r²SCAN single point (14 atoms, 40 k-points, spin-polarised): 24 s on 4 vCPUs (AMD EPYC).", "r²SCAN single point, 20 runs (spin-polarised): from 18 s (14 atoms, 225 k-points, light settings) to 3.4 min (28 atoms, 192 k-points) on 16 vCPUs (AMD EPYC), summing to 15 min.", "r²SCAN relaxation (14 atoms, 160 k-points, spin-polarised, 6 steps): 43 s on 16 vCPUs (AMD EPYC).", "r²SCAN single point with band energies (28 atoms, 192 k-points, bands at 301 k-points, spin-polarised): 4.9 min on 16 vCPUs (AMD EPYC).", "Together these used 5.7 vCPU-hours."]}}